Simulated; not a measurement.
{"formula": "RhAuBi3", "space_group": "P2_1/c", "property": "orbital make-up of the electronic states", "method": {"name": "r²SCAN+rVV10, with Löwdin's projections of the states", "program": "our DFT code", "known_error": "In our tests on 61 crystals, our DFT code and VASP agreed within 0.05 eV on a centre and 1 point on a share nine times in ten, but another choice of orbitals often changes a share by 10 to 60% of itself, and typically moves a centre by 0.1 eV, or by 0.3 for an early metal's d and 0.7 for a metal's p."}, "notes": ["Our DFT code projects the states on free atoms' orbitals, made orthogonal by Löwdin's method, and our own script averages over energy, so counts and shares are approximate.", "A shell's centre is the mean energy of the middle 80% of its filled states, over all its element's atoms, and its marks are the means around their 10% and 90% points. Its count includes its share of the bonds, so a formally empty shell has one too.", "Energies are from the Fermi level, and states are counted down to −12 eV, or −17 for Bi 6s and Bi 6p. A shell may have gaps between its marks, so its centre is a mean and needn't be a level. Weight in a distant band can pull a mark far out, and the centre too.", "Densities of states are of both spins, and are converged to about 5%, except beside narrow peaks and in dips. Those at the Fermi level are averaged over about 0.1 eV, so beside a steep edge they take in its tail.", "The rest of the states lies in shells that aren't named, such as most elements' outer s, or in no orbital, as between the atoms. Most metals' empty p shells aren't projected on, so their neighbours' counts and shares take in part of that weight.", "These states are calculated without spin–orbit coupling, which would split Au 5d and Bi 6p."], "values": {"filled_shells": {"Rh 4d": {"electrons_per_atom": 8.5, "centre_eV": -2.35, "lower_mark_eV": -4.3, "upper_mark_eV": -1.0}, "Au 5d": {"electrons_per_atom": 9.6, "centre_eV": -5.02, "lower_mark_eV": -5.7, "upper_mark_eV": -3.4}, "Bi 6s": {"electrons_per_atom": 1.8, "centre_eV": -11.06, "lower_mark_eV": -12.3, "upper_mark_eV": -5.8}, "Bi 6p": {"electrons_per_atom": 3.1, "centre_eV": -3.07, "lower_mark_eV": -6.1, "upper_mark_eV": -0.6}}, "states_at_the_fermi_level_per_eV_per_atom": 0.5, "mean_states_per_eV_per_atom_in_ranges_from_the_fermi_level": {"−1.5 to 0 eV": 0.65, "−0.3 to 0 eV": 0.49, "0 to 0.3 eV": 0.46, "0 to 1.5 eV": 0.42}, "shares_at_the_fermi_level_percent": {"Bi 6p": 61, "Rh 4d": 22, "Bi 6s": 6, "Au 5d": 5, "the rest": 7}, "states_at_the_fermi_level_per_eV_per_atom_of_its_element": {"Rh 4d": 0.55, "Au 5d": 0.12, "Bi 6s": 0.046, "Bi 6p": 0.5}}, "structure": {"cell": {"a": 7.006, "b": 7.343, "c": 9.954, "beta": 92.86}, "sites": [["Rh", "4e", 0.0746, 0.2466, 0.4139], ["Au", "4e", 0.28, 0.748, 0.7479], ["Bi", "4e", 0.0747, 0.0959, 0.662], ["Bi", "4e", 0.2491, 0.5591, 0.495], ["Bi", "4e", 0.4076, 0.0793, 0.3668]], "relaxed_in": "r²SCAN+rVV10", "starting_structure": "a calculated one from the Alexandria database"}, "ground_state": {"method": "r²SCAN+rVV10", "program": "our DFT code", "energy_above_hull_meV_per_atom": 62, "magnetic_order": "none"}, "notes_on_the_results": {"notes": ["Within 1.5 eV of the Fermi level the density of states, per eV and atom and averaged over about 0.1 eV, is highest (0.88) at −1.35 eV. Within 1.5 eV of the Fermi level it is lowest (0.37) at +0.75 eV."]}, "run_times": {"this_property": ["Our DFT code, r²SCAN+rVV10 single point with density of states (20 atoms, 100 k-points, 630-point k-mesh for the density of states): 2.2 min on 16 vCPUs (AMD EPYC)."]}}